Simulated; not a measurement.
{"formula": "SrBe2N2", "space_group": "I4/mcm", "property": "orbital make-up of the electronic states", "method": {"name": "r²SCAN, with Löwdin's projections of the states", "program": "our DFT code", "known_error": "In our tests on 61 crystals, our DFT code and VASP agreed within 0.05 eV on a centre and 1 point on a share nine times in ten, but another choice of orbitals often changes a share by 10 to 60% of itself, and typically moves a centre by 0.1 eV, or by 0.3 for an early metal's d and 0.7 for a metal's p."}, "notes": ["Our DFT code projects the states on free atoms' orbitals, made orthogonal by Löwdin's method, and our own script averages over energy, so counts and shares are approximate.", "A shell's centre is the mean energy of the middle 80% of its filled states, over all its element's atoms, and its marks are the means around their 10% and 90% points. Its count includes its share of the bonds, so a formally empty shell has one too.", "What a shell has below the lowest energy that is counted, as in the 2s bands of N, O and F, is left out, so its count can be short.", "Energies are from the valence-band top, and states are counted down to −12 eV. A shell may have gaps between its marks, so its centre is a mean and needn't be a level. Weight in a distant band can pull a mark far out, and the centre too.", "The shares of the highest filled and the lowest empty state are means over any states that are degenerate with them. Those within 0.3 eV can differ, since a flatter band nearby can outweigh that state.", "The empty d shell of Sr is projected on for the shares, and not for the counts.", "The d shell of Sr is wide enough to take in part of the neighbours' states, so its weight in the filled states can be too high.", "The remaining notes are on the crystal's structure and ground state.", "The gap in r²SCAN is typically 20 to 30% too narrow, by our tests."], "caution": "Some of these results are doubtful; see the notes after them.", "structure": {"cell": {"a": 5.598, "c": 7.564}, "sites": [["Sr", "4a", 0, 0, 0.25], ["Be", "8h", 0.127, 0.627, 0], ["N", "8h", 0.3321, 0.8321, 0]], "relaxed_in": "r²SCAN", "starting_structure": "a measured one from the Crystallography Open Database"}, "values": {"filled_shells": {"N 2p": {"electrons_per_atom": 4.5, "centre_eV": -2.06, "lower_mark_eV": -4.6, "upper_mark_eV": -0.5}}, "shares_within_0.3_eV_of_the_valence_band_top_percent": {"N 2p": 87, "Sr 4d": 3, "the rest": 10}, "shares_within_0.3_eV_of_the_conduction_band_bottom_percent": {"Sr 4d": 54, "N 2p": 4, "the rest": 42}, "shares_of_the_highest_filled_state_percent": {"N 2p": 87, "Sr 4d": 2, "the rest": 11}, "shares_of_the_lowest_empty_state_percent": {"Sr 4d": 52, "N 2p": 1, "the rest": 47}}, "ground_state": {"method": "r²SCAN", "program": "our DFT code", "energy_above_hull_meV_per_atom": 0, "magnetic_order": "none"}, "notes_on_the_results": {"notes": ["The rest of the states lies in shells that aren't named, such as most elements' outer s, or in no orbital, as between the atoms. At the conduction-band bottom it is so large that the named shells are a poor description. Most metals' empty p shells aren't projected on, so their neighbours' counts and shares take in part of that weight."]}, "run_times": {"this_property": ["Our DFT code, r²SCAN single point with density of states, 2 runs (10 atoms, 7×7×7 k-mesh, 14×14×14 k-mesh for the density of states): 7 to 9 s each on 16 vCPUs (AMD EPYC).", "Of these, the runs added for the analysis of the shells (methods run: r²SCAN) used 2.4 vCPU-minutes.", "Of these, the runs added for the analysis of the band edges (methods run: r²SCAN) used 1.9 vCPU-minutes.", "A calculation may also rest on runs that weren't added for it."]}}